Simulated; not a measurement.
{"formula": "Ba6PdAu2", "space_group": "P2_1/c", "property": "Bader charges", "method": {"name": "r²SCAN, with Bader's analysis of the density", "program": "our DFT code", "known_error": "In our tests on over 100 crystals, our DFT code's and VASP's mean charges of an element differed by 0.01 e in the median, and by about 0.3 e at most, in perchlorates, where our DFT code's match a calculation with all the electrons."}, "notes": ["Sites are numbered by element in the order of the structure's list, and are given only where an element's atoms differ by 0.05 e or more.", "A Bader charge is not an oxidation state: in a salt it's usually smaller, and in an alloy it also counts how the atoms share the space.", "Our own script averages the atoms' charges, and gives any maximum of the density on a bond between two like atoms of a non-metal or metalloid to those atoms.", "Electrons between the atoms, as in an electride, count as an atom's unless the density has a maximum there.", "The values leave out spin–orbit coupling."], "caution": "The crystal's structure or ground state is in some doubt; see the notes after the results.", "structure": {"cell": {"a": 7.949, "b": 8.447, "c": 13.628, "beta": 118.82}, "sites": [["Ba", "4e", 0.0666, 0.0669, 0.2383], ["Ba", "4e", 0.2645, 0.6876, 0.0901], ["Ba", "4e", 0.3781, 0.1815, 0.063], ["Pd", "2a", 0, 0, 0], ["Au", "4e", 0.3305, 0.1079, 0.7827]], "relaxed_in": "r²SCAN", "starting_structure": "a calculated one from the Open Quantum Materials Database"}, "values": {"mean_charges_e": {"Ba": 0.86, "Pd": -1.71, "Au": -1.73}, "charges_of_unlike_sites_e": {"Ba1": 0.79, "Ba2": 0.85, "Ba3": 0.95}, "mean_basin_volumes_Å3": {"Ba": 42.5, "Pd": 42.2, "Au": 51.8}}, "ground_state": {"method": "r²SCAN", "program": "our DFT code", "energy_above_hull_meV_per_atom": 16, "magnetic_order": "none"}, "notes_on_the_results": {"notes": ["The remaining notes are on the crystal's structure and ground state.", "The crystal lies 16 meV per atom above another structure of this formula, one from Alexandria in space group Pnnm."]}, "run_times": {"this_property": ["Our DFT code, r²SCAN single point with Bader charges (18 atoms, 120 k-points): 43 s on 16 vCPUs (AMD EPYC)."]}}